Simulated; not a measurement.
{"formula": "Ac2CoMnO6", "space_group": "Fm-3m", "property": "effective masses", "method": {"name": "r²SCAN+U without spin–orbit coupling or phonons, as the bare bands' conductivity masses, averaged over each edge's carriers at 300 K", "program": "The DFT code and BoltzTraP2 26.3.1", "known_error": "We have no test on magnets, whose masses depend strongly on the functional and the U."}, "notes": ["The distance to the next band is the least at one k-point, among the states within 0.1 eV of the edge.", "A density-of-states mass is that of one band with both spins which would hold as many carriers.", "The moments are held in their order, which a real crystal may have lost at 300 K. Another order, even of nearly the same energy, can halve or double a heavy mass.", "These masses can depend strongly on the U, and with the same U two codes differed by a quarter in one of our tests. Real carriers in such a crystal may hop as small polarons, which are left out.", "The remaining notes are on the crystal's structure and ground state.", "In our tests on oxides, the gap in r²SCAN with a U missed measured ones by 0.5 eV on average, and was about as often too wide as too narrow.", "r²SCAN+U can choose the wrong magnetic order, or give one to a crystal that really has none."], "values": {"electron_mass_mₑ": 0.75, "electron_density_of_states_mass_mₑ": 1.1, "effective_density_of_conduction_states_at_300_K_per_cm3": 2.9e+19, "conduction_bottom_at": "X", "distance_to_the_next_conduction_band_of_its_spin_eV": 1.75, "distance_to_the_conduction_bottom_of_the_other_spin_eV": 0.82, "hole_mass_mₑ": 0.61, "hole_density_of_states_mass_mₑ": 2.9, "effective_density_of_valence_states_at_300_K_per_cm3": 1.2e+20, "valence_top_at": "L", "distance_to_the_next_valence_band_of_its_spin_eV": 0.0, "distance_to_the_valence_top_of_the_other_spin_eV": 0.17}, "structure": {"cell": {"a": 7.883}, "sites": [["Co", "4a", 0, 0, 0], ["Mn", "4b", 0.5, 0.5, 0.5], ["Ac", "8c", 0.25, 0.25, 0.25], ["O", "24e", 0.2581, 0, 0]], "relaxed_in": "r²SCAN+U (U = 2.3 eV on Co and 1.7 eV on Mn)", "starting_structure": "a calculated one from the Alexandria database"}, "ground_state": {"method": "r²SCAN+U", "program": "dft", "energy_above_hull_meV_per_atom": 0, "magnetic_order": "ferromagnetic"}, "run_times": {"this_property": ["r²SCAN+U single point with band energies, 6 runs (10 atoms, 8×8×8 k-mesh, spin-polarised): from 21 s (bands at 49 k-points) to 39 s (bands at 320 k-points) on 16 vCPUs, summing to 3.1 min.", "BoltzTraP2, band interpolation and Boltzmann transport (10 atoms, 5 bands, 809 irreducible k-points): 37 s on 4 vCPUs (AMD EPYC).", "Together these used 52 vCPU-minutes."]}}